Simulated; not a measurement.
{"series": "Core levels after adsorption of aldehydes and ketones on Ru(0001), with a quarter layer of O in hcp hollows (2×2)", "what_changes": "the groups on the carbonyl", "about": "These values are gathered from the members' own records, and the series may have further members that aren't given here. A pair of members is compared in the methods that have both. The methods disagree on it if two put it in opposite orders, each by more than any stated margin, and it's otherwise too close to tell if one is within that margin. Signs are counted likewise. A percentage is null where the mean size is within the margin. Agreement between methods doesn't show that they're right.", "quantities": [{"quantity": "O 1s binding energy from the Fermi level, in eV", "methods_and_checks": ["Plane-wave PAW DFT in VASP 6.6.1, as the difference of total energies with and without a core hole, corrected on a surface for the hole's periodic images. Each functional takes the same structure, which r²SCAN+rVV10 in our DFT code relaxed, mostly from a learned potential's proposal. Each element's binding energies are tied to one measured line, so the functionals' agreement on their size shows little, and it's their changes between members that test them. The runs have a frozen core, and on our test molecules r²SCAN's 2p shifts of Al, Si, P and S were on average 6 to 7% larger than all-electron PySCF's, by up to 0.6 eV, and some metals' were off by as large a share or more. A small shift whose initial- and final-state parts nearly cancel can be off by a larger one. A member with unlike atoms of an element gives the sort that its note names. Unless the quantity names an element, that atom can be of another element from one member to the next, as the one that binds comes first. Outside metals each face has its own zero, its vacuum level, so a change of binding energy between faces includes that of their potentials, and spectra wouldn't show it as it stands. Members can differ in their site and coverage, and their own records have the known errors."], "members": [{"member": "HCHO", "note": "1s of O in HCHO, bonded to C, and to 2 Ru of the surface", "r²SCAN": 530.5, "RPBE": 530.62, "PBEsol": 530.82}, {"member": "MeCHO", "note": "1s of O in MeCHO, bonded to C, and to Ru of the surface", "r²SCAN": 532.08, "RPBE": 531.97, "PBEsol": 532.11}, {"member": "acetone", "note": "1s of O in acetone, bonded to C, and to Ru of the surface", "r²SCAN": 531.96, "RPBE": 531.84, "PBEsol": 532.0}, {"member": "butanal", "note": "1s of O in butanal, bonded to C, and to 2 Ru of the surface; its sort is unchecked against measurements", "r²SCAN": 530.52, "RPBE": 530.63, "PBEsol": 530.83}, {"member": "benzaldehyde", "note": "1s of O in benzaldehyde, bonded to C, and to Ru of the surface; its sort is unchecked against measurements", "r²SCAN": 530.32, "RPBE": 530.37, "PBEsol": 530.52}], "agreement": {"margin": 0.1, "all methods": {"on_each_member's_sign": {"agree": 5, "disagree": 0}, "on_each_pair's_order": {"agree": 9, "disagree": 0, "too_close_to_tell": 1}}, "RPBE against r²SCAN": {"on_each_member's_sign": {"agree": 5, "disagree": 0}, "on_each_pair's_order": {"agree": 9, "disagree": 0, "too_close_to_tell": 1}, "mean_difference": 0.01, "mean_absolute_difference_as_percent_of_the_mean_size": 0.0, "mean_absolute_difference_in_changes_between_members_as_percent_of_their_mean_size": 14.1}, "PBEsol against r²SCAN": {"on_each_member's_sign": {"agree": 5, "disagree": 0}, "on_each_pair's_order": {"agree": 9, "disagree": 0, "too_close_to_tell": 1}, "mean_difference": 0.18, "mean_absolute_difference_as_percent_of_the_mean_size": 0.0, "mean_absolute_difference_in_changes_between_members_as_percent_of_their_mean_size": 17.1}}}, {"quantity": "shift of the named atom's line from the free molecule's, in eV", "methods_and_checks": ["Plane-wave PAW DFT in VASP 6.6.1, as the difference of total energies with and without a core hole, corrected on a surface for the hole's periodic images. Each functional takes the same structure, which r²SCAN+rVV10 in our DFT code relaxed, mostly from a learned potential's proposal. Each element's binding energies are tied to one measured line, so the functionals' agreement on their size shows little, and it's their changes between members that test them. The runs have a frozen core, and on our test molecules r²SCAN's 2p shifts of Al, Si, P and S were on average 6 to 7% larger than all-electron PySCF's, by up to 0.6 eV, and some metals' were off by as large a share or more. A small shift whose initial- and final-state parts nearly cancel can be off by a larger one. A member with unlike atoms of an element gives the sort that its note names. Unless the quantity names an element, that atom can be of another element from one member to the next, as the one that binds comes first. Outside metals each face has its own zero, its vacuum level, so a change of binding energy between faces includes that of their potentials, and spectra wouldn't show it as it stands. Members can differ in their site and coverage, and their own records have the known errors."], "members": [{"member": "HCHO", "note": "1s of O in HCHO, bonded to C, and to 2 Ru of the surface; counted from free HCHO's O bonded to C", "r²SCAN": -3.73, "RPBE": -3.82, "PBEsol": -3.49}, {"member": "MeCHO", "note": "1s of O in MeCHO, bonded to C, and to Ru of the surface; counted from free MeCHO's O bonded to C", "r²SCAN": -1.16, "RPBE": -1.43, "PBEsol": -1.14}, {"member": "acetone", "note": "1s of O in acetone, bonded to C, and to Ru of the surface; counted from free acetone's O bonded to C", "r²SCAN": -0.61, "RPBE": -0.89, "PBEsol": -0.59}, {"member": "butanal", "note": "1s of O in butanal, bonded to C, and to 2 Ru of the surface; counted from free butanal's O bonded to C; its sort is unchecked against measurements", "r²SCAN": -2.47, "RPBE": -2.5, "PBEsol": -2.16}, {"member": "benzaldehyde", "note": "1s of O in benzaldehyde, bonded to C, and to Ru of the surface; counted from free benzaldehyde's O bonded to C; its sort is unchecked against measurements", "r²SCAN": -1.87, "RPBE": -1.92, "PBEsol": -1.67}], "agreement": {"margin": 0.1, "all methods": {"on_each_member's_sign": {"agree": 5, "disagree": 0}, "on_each_pair's_order": {"agree": 10, "disagree": 0}}, "RPBE against r²SCAN": {"on_each_member's_sign": {"agree": 5, "disagree": 0}, "on_each_pair's_order": {"agree": 10, "disagree": 0}, "mean_difference": -0.144, "mean_absolute_difference_as_percent_of_the_mean_size": 7.3, "mean_absolute_difference_in_changes_between_members_as_percent_of_their_mean_size": 9.5}, "PBEsol against r²SCAN": {"on_each_member's_sign": {"agree": 5, "disagree": 0}, "on_each_pair's_order": {"agree": 10, "disagree": 0}, "mean_difference": 0.158, "mean_absolute_difference_as_percent_of_the_mean_size": 8.0, "mean_absolute_difference_in_changes_between_members_as_percent_of_their_mean_size": 10.6}}}, {"quantity": "C 1s binding energy from the Fermi level, in eV", "methods_and_checks": ["Plane-wave PAW DFT in VASP 6.6.1, as the difference of total energies with and without a core hole, corrected on a surface for the hole's periodic images. Each functional takes the same structure, which r²SCAN+rVV10 in our DFT code relaxed, mostly from a learned potential's proposal. Each element's binding energies are tied to one measured line, so the functionals' agreement on their size shows little, and it's their changes between members that test them. The runs have a frozen core, and on our test molecules r²SCAN's 2p shifts of Al, Si, P and S were on average 6 to 7% larger than all-electron PySCF's, by up to 0.6 eV, and some metals' were off by as large a share or more. A small shift whose initial- and final-state parts nearly cancel can be off by a larger one. A member with unlike atoms of an element gives the sort that its note names. Unless the quantity names an element, that atom can be of another element from one member to the next, as the one that binds comes first. Outside metals each face has its own zero, its vacuum level, so a change of binding energy between faces includes that of their potentials, and spectra wouldn't show it as it stands. Members can differ in their site and coverage, and their own records have the known errors."], "members": [{"member": "HCHO", "note": "1s of C in HCHO, bonded to 2 H and O, and to Ru of the surface", "r²SCAN": 283.98, "RPBE": 284.08, "PBEsol": 284.16}, {"member": "MeCHO", "note": "1s of C in MeCHO, bonded to H, O and C", "r²SCAN": 285.56, "RPBE": 285.4, "PBEsol": 285.53}, {"member": "acetone", "note": "1s of C in acetone, bonded to O and 2 C", "r²SCAN": 285.89, "RPBE": 285.71, "PBEsol": 285.89}, {"member": "butanal", "note": "1s of C in butanal, bonded to H, O and C, and to Ru of the surface; its sort is unchecked against measurements", "r²SCAN": 284.49, "RPBE": 284.57, "PBEsol": 284.69}, {"member": "benzaldehyde", "note": "1s of C in benzaldehyde, bonded to H and 2 C, and to Ru of the surface; its sort is unchecked against measurements", "r²SCAN": 283.91, "RPBE": 283.95, "PBEsol": 284.05}], "agreement": {"margin": 0.1, "all methods": {"on_each_member's_sign": {"agree": 5, "disagree": 0}, "on_each_pair's_order": {"agree": 9, "disagree": 0, "too_close_to_tell": 1}}, "RPBE against r²SCAN": {"on_each_member's_sign": {"agree": 5, "disagree": 0}, "on_each_pair's_order": {"agree": 9, "disagree": 0, "too_close_to_tell": 1}, "mean_difference": -0.024, "mean_absolute_difference_as_percent_of_the_mean_size": 0.0, "mean_absolute_difference_in_changes_between_members_as_percent_of_their_mean_size": 14.4}, "PBEsol against r²SCAN": {"on_each_member's_sign": {"agree": 5, "disagree": 0}, "on_each_pair's_order": {"agree": 9, "disagree": 0, "too_close_to_tell": 1}, "mean_difference": 0.098, "mean_absolute_difference_as_percent_of_the_mean_size": 0.0, "mean_absolute_difference_in_changes_between_members_as_percent_of_their_mean_size": 11.6}}}, {"quantity": "shift from the substrate's own line, of a surface atom that the species has changed, in eV", "methods_and_checks": ["Plane-wave PAW DFT in VASP 6.6.1, as the difference of total energies with and without a core hole, corrected on a surface for the hole's periodic images. Each functional takes the same structure, which r²SCAN+rVV10 in our DFT code relaxed, mostly from a learned potential's proposal. Each element's binding energies are tied to one measured line, so the functionals' agreement on their size shows little, and it's their changes between members that test them. The runs have a frozen core, and on our test molecules r²SCAN's 2p shifts of Al, Si, P and S were on average 6 to 7% larger than all-electron PySCF's, by up to 0.6 eV, and some metals' were off by as large a share or more. A small shift whose initial- and final-state parts nearly cancel can be off by a larger one. A member with unlike atoms of an element gives the sort that its note names. Unless the quantity names an element, that atom can be of another element from one member to the next, as the one that binds comes first. Outside metals each face has its own zero, its vacuum level, so a change of binding energy between faces includes that of their potentials, and spectra wouldn't show it as it stands. Members can differ in their site and coverage, and their own records have the known errors."], "members": [{"member": "HCHO", "note": "3d5/2 of surface Ru bonded to O and 9 Ru, and to O of the species", "r²SCAN": 0.29, "RPBE": 0.27, "PBEsol": 0.28}, {"member": "MeCHO", "note": "3d5/2 of surface Ru bonded to 9 Ru, and to O of the species", "r²SCAN": -0.25, "RPBE": -0.23, "PBEsol": -0.2}, {"member": "acetone", "note": "3d5/2 of surface Ru bonded to 9 Ru, and to O of the species", "r²SCAN": -0.25, "RPBE": -0.22, "PBEsol": -0.19}, {"member": "butanal", "note": "3d5/2 of surface Ru bonded to O and 9 Ru, and to O of the species; its sort is unchecked against measurements", "r²SCAN": 0.25, "RPBE": 0.23, "PBEsol": 0.24}, {"member": "benzaldehyde", "note": "3d5/2 of surface Ru bonded to 9 Ru, and to O of the species; its sort is unchecked against measurements", "r²SCAN": -0.08, "RPBE": -0.06, "PBEsol": -0.04}], "agreement": {"margin": 0.1, "all methods": {"on_each_member's_sign": {"agree": 4, "disagree": 0, "too_close_to_tell": 1}, "on_each_pair's_order": {"agree": 8, "disagree": 0, "too_close_to_tell": 2}}, "RPBE against r²SCAN": {"on_each_member's_sign": {"agree": 4, "disagree": 0, "too_close_to_tell": 1}, "on_each_pair's_order": {"agree": 8, "disagree": 0, "too_close_to_tell": 2}, "mean_difference": 0.006, "mean_absolute_difference_as_percent_of_the_mean_size": 9.8, "mean_absolute_difference_in_changes_between_members_as_percent_of_their_mean_size": 8.9}, "PBEsol against r²SCAN": {"on_each_member's_sign": {"agree": 4, "disagree": 0, "too_close_to_tell": 1}, "on_each_pair's_order": {"agree": 8, "disagree": 0, "too_close_to_tell": 2}, "mean_difference": 0.026, "mean_absolute_difference_as_percent_of_the_mean_size": 15.2, "mean_absolute_difference_in_changes_between_members_as_percent_of_their_mean_size": 12.7}}}]}